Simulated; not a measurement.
{"formula": "Cu11Zn", "space_group": "P2/m", "property": "electric field gradients and quadrupole couplings", "method": {"name": "r²SCAN", "program": "dft", "known_error": "In our tests on 74 crystals, 83 quadrupole couplings of various elements lay typically 10% from the measured ones, and within 25% four times in five, though small ones can be far off."}, "caution": "Some of these results are doubtful; see the notes after them.", "structure": {"cell": {"a": 4.409, "b": 5.066, "c": 6.229, "beta": 89.56}, "sites": [["Cu", "1a", 0, 0, 0], ["Cu", "2j", 0.5, 0.2483, 0], ["Cu", "2m", 0.3337, 0, 0.6671], ["Cu", "2n", 0.3343, 0.5, 0.6651], ["Cu", "4o", 0.1674, 0.2489, 0.335], ["Zn", "1b", 0, 0.5, 0]], "relaxed_in": "r²SCAN", "starting_structure": "a guess, made by putting other elements into another crystal's structure, and relaxing or resizing it with learned potentials"}, "values": {"sites": null}, "ground_state": {"method": "r²SCAN", "program": "dft", "energy_above_hull_meV_per_atom": 2, "magnetic_order": "none"}, "notes_on_the_results": {"notes": ["The gradients are for atoms at rest. Vzz is the tensor's principal value of largest size, in 10²¹ V/m², and η its asymmetry. C_Q is the size of eQVzz/h, for ⁶³Cu, which has spin 3/2 and Q = −220 mb (Stone, IAEA, INDC(NDS)-0833, 2021). A site's number counts its element's sites in the structure's order. None is given as a value, since a gradient at Cu didn't settle.", "At Cu1, Vzz = +1.52 along b (towards a neighbouring Zn) and η = 0.28, so ⁶³Cu has C_Q = 8.08 MHz and its NQR line at 4.09 MHz. A coarser mesh of k-points changes it by 6%.", "At Cu2, Vzz = +0.88 along a and η = 0.42, so ⁶³Cu has C_Q = 4.67 MHz and its NQR line at 2.40 MHz. A coarser mesh of k-points changes it by 10%.", "The gradient at Cu3 didn't settle, since its Vzz of about −0.02 changes by 0.10 on a coarser mesh of k-points.", "At Cu4, Vzz = +0.84 along its bonds to Cu and Zn and η = 0.41, so ⁶³Cu has C_Q = 4.46 MHz and its NQR line at 2.29 MHz. A coarser mesh of k-points changes it by 10%.", "At Cu5, Vzz = +0.77 along its bonds to Cu and Zn and η = 0.21, so ⁶³Cu has C_Q = 4.07 MHz and its NQR line at 2.05 MHz. A coarser mesh of k-points changes it by 12%.", "By Löwdin's projections, Cu1's d orbitals hold 9.81 electrons, and dxy + dx²−y² − (dxz + dyz)/2 − dz² is 0.00, with z along the axis of Vzz; Cu2's d orbitals hold 9.81 electrons, and dxy + dx²−y² − (dxz + dyz)/2 − dz² is 0.00, with z along the axis of Vzz; Cu4's d orbitals hold 9.81 electrons, and dxy + dx²−y² − (dxz + dyz)/2 − dz² is 0.00, with z along the axis of Vzz. These counts move charge from anions to cations, so they compare only between sites with like neighbours, and to about 0.03 electron. A positive imbalance makes Vzz more positive, but uneven p orbitals, which aren't counted, often outweigh it.", "Vzz at other sites: Zn −0.24. Vzz at Zn is unsure, since it changes much with the k-points.", "At another element's site that isn't called unsure, a coarser mesh of k-points may change the gradient by up to a quarter, or by 0.04 × 10²¹ V/m² where it is small."]}, "run_times": {"this_property": ["r²SCAN single point with electric field gradients, 2 runs (12 atoms): 19 s (648 k-points) and 48 s (1,386 k-points) on 16 vCPUs (AMD EPYC).", "r²SCAN single point (12 atoms, 600 k-points): 26 s on 16 vCPUs (AMD EPYC).", "Together these used 25 vCPU-minutes."]}}